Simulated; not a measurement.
{"formula": "KSb", "space_group": "P2_1/c", "property": "point defect", "of": {"defect": "N on Sb's site", "site": ["Sb", "4e", 0.3207, 0.5995, 0.2869]}, "method": {"name": "HSE06 supercell at one k-point, with the atoms held where r²SCAN+rVV10 left them after a search in PBEsol, and corrected for its size", "program": "VASP 6.6.1, with our DFT code for the band gap and the permittivities, and pydefect 0.10.1 for the correction"}, "notes": ["Charges from +2 to −2 were calculated, in a supercell of 48 atoms whose images lie 10.0 Å apart. There, at one mean-value k-point, away from Γ, VASP relaxed 19 defect structures with PBEsol, and then, with r²SCAN+rVV10, the best at each charge that the defect held. A relaxation stops, often at its first step in the second functional, once it is predicted to gain under 4 meV more in the first or 8 meV in the second, and that gain is counted. One that runs out of steps may have up to 50 meV left. The size correction (after Kumagai and Oba) uses a static permittivity of 8.4 to 12.5 by axis. Of two sites it is on the one that is lowest at a charge of 0, by 0.23 eV in PBEsol. Its other charges were started only there, and on another site its levels may differ.", "An electron that might trap itself beside it wasn't sought. Only the nearest neighbours are listed, so longer bonds may be left out.", "The remaining notes are on the crystal's structure and ground state.", "Without spin–orbit coupling, a narrow gap in r²SCAN+rVV10 of a compound of Sb, Te, Hg or Tl can be too wide as well as too narrow."], "caution": "The crystal's structure or ground state is in some doubt; see the notes after the results.", "structure": {"cell": {"a": 7.149, "b": 6.932, "c": 13.352, "beta": 115.02}, "sites": [["K", "4e", 0.2205, 0.0992, 0.3313], ["K", "4e", 0.2403, 0.6675, 0.5325], ["Sb", "4e", 0.3175, 0.1677, 0.6217], ["Sb", "4e", 0.3207, 0.5995, 0.2869]], "relaxed_in": "r²SCAN+rVV10", "starting_structure": "a measured one from the Crystallography Open Database"}, "values": {"host_band_gap_eV": 1.23, "stable_charges": [1, 0], "transition_levels": [{"charges": "+1/0", "above_valence_band_eV": 0.34, "below_conduction_band_eV": 0.89}]}, "ground_state": {"method": "r²SCAN+rVV10", "program": "our DFT code", "energy_above_hull_meV_per_atom": 0, "magnetic_order": "none"}, "notes_on_the_results": {"notes": ["VASP then ran HSE06 on five of the defect's structures and on the perfect cell, with the atoms held. Those are the states that were stable in r²SCAN or might become so, and the hybrid hasn't tested any other charge. The valence-band top is the perfect cell's highest level, moved by r²SCAN's step from its k-point to the true top, and the gap of 1.2 eV is HSE06's by our DFT code. These values leave out spin–orbit coupling, which narrows the ground state's gap by 0.03 eV.", "As the Fermi level rises through the gap, the defect's charge goes from +1 to 0. (+1/0) lies 0.34 eV above the valence-band top and 0.89 eV below the conduction-band bottom. No negative state was found to be stable in the gap (though the crossing (0/−1) lies only 0.07 eV inside the conduction band).", "Counting from the valence-band top, the study from r²SCAN+rVV10's energies, in the same gap, has (+1/0) at 0.20 eV; (0/−1) at 1.16 eV.", "At a charge of 0, it has 2 Sb at 2.12 Å, where Sb had 2 Sb at 2.86 Å, and 2 Sb atoms have moved 0.6 to 0.7 Å towards the defect's site. At a charge of +1, with one unpaired electron and 57% of the atoms' spin on one N, it has 2 Sb at 2.08 Å, where Sb had 2 Sb at 2.86 Å, and lies 0.9 Å off the site, and one Sb atom has moved 0.9 Å towards the defect's site.", "The remaining notes are on the crystal's structure and ground state.", "Learned potentials relaxed some other structures of this formula and put them higher, and DFT didn't calculate them, so one may still be lower."], "on_the_method": {"known_error": "This sort of defect wasn't checked systematically, but donors' levels deeper than 0.1 eV were 0.3 eV from measured ones on average, and anion vacancies' 0.5 eV."}}, "run_times": {"this_property": ["Our DFT code, r²SCAN single point (16 atoms, 18 k-points): 23 s on 4 vCPUs (Intel Xeon).", "Our DFT code, r²SCAN single point (16 atoms, 72 k-points): 11 s on 16 vCPUs (AMD EPYC).", "Our DFT code, r²SCAN single point with band energies, 3 runs (16 atoms, 48 k-points): from 7 s (bands at 33 k-points) to 18 s (bands at 91 k-points) on 16 vCPUs (AMD EPYC), summing to 34 s.", "Our DFT code, HSE06 single point with band energies (16 atoms, 24 k-points, bands at 4 k-points): 3.6 min on 32 vCPUs (AMD EPYC).", "Our DFT code, r²SCAN single point with band energies (16 atoms, 36 k-points, bands at 4 k-points): 18 s on 4 vCPUs (AMD EPYC).", "Our DFT code, r²SCAN DFPT Γ-point phonons, permittivity and Born charges with their ground state (16 atoms, 48 k-points, further k-points of its own for the field's response): 3.0 min on 16 vCPUs (AMD EPYC).", "pydefect, finite-size charge corrections, 22 runs: 2 to 4 s each on 4 vCPUs (AMD EPYC), summing to 61 s.", "Its runs, timed or not, include those on the perfect crystal, and the semilocal search for the defect's structures."]}}